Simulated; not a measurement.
{"formula": "DyAsTe", "space_group": "Pnma", "property": "surface energy and band edges", "of": {"face": "(1 0 2)", "terminations": ["half a plane of Te, with As at 0.42 Å beneath it as cut", "half a plane of Te, with Te at 0.40 Å and As at 0.86 Å beneath it as cut"]}, "method": {"name": "r²SCAN on a slab", "program": "our DFT code"}, "notes": ["The cut leaves half of one plane on each side, and a face that ends in a whole plane can have very different values.", "The cut breaks 8.9 Dy–Te (3.11 to 3.24 Å) and 8.2 Dy–As (2.99 to 3.17 Å) bonds per nm², for the two new faces together.", "The slab's two sides differ, so its energy and stress are their means, and any pair of numbers is in the order of the terminations.", "The slab is bare and stoichiometric. A learned potential (PET-OMat) chose its cut.", "The values leave out spin–orbit coupling.", "The remaining notes are on the crystal's structure and ground state.", "Dy is calculated as trivalent, with its 4f electrons held in the core, so their moment and levels are left out. Its PAW file is pslibrary's, regenerated with an added f projector that was set by agreement with VASP.", "The ground state's values with spin–orbit coupling are our DFT code's without it, plus the changes that VASP finds in r²SCAN, since our DFT code can't add it with our PAW files that hold 4f electrons in the core."], "caution": "Some of these results are doubtful; see the notes after them.", "structure": {"cell": {"a": 7.534, "b": 4.049, "c": 9.917}, "sites": [["Dy", "4c", 0.2314, 0.25, 0.1583], ["As", "4c", 0.0958, 0.25, 0.4607], ["Te", "4c", 0.0846, 0.25, 0.8511]], "relaxed_in": "r²SCAN", "starting_structure": "a measured one from the Crystallography Open Database", "slab": {"atoms": 120, "thickness_A": 20.7, "surface_cell": {"a": 8.1, "b": 18.04, "gamma": 90.0}}}, "values": {"mean_surface_energy_J_per_m2": null, "ionisation_energy_eV": null, "electron_affinity_eV": null}, "ground_state": {"method": "r²SCAN", "program": "our DFT code", "energy_above_hull_meV_per_atom": 0, "magnetic_order_without_4f_moments": "none"}, "notes_on_the_results": {"notes": ["As cut, the slab seems to have an electric field inside, from a polar cut or from charge that passes between its sides, and it wasn't relaxed. Another termination of this face needn't have one. Such a field tilts a slab's levels, and makes its energy depend on its thickness. So its figures are unreliable, and none is given as a value.", "The remaining notes are on the crystal's structure and ground state.", "The ground state's band edges weren't searched for again with spin–orbit coupling, so its gap with that may be too wide.", "Without spin–orbit coupling, a narrow gap in r²SCAN of a compound of Sb, Te, Hg or Tl can be too wide as well as too narrow."], "on_the_method": {"known_error": "None applies, since it gives no value."}}, "run_times": {"this_property": ["The learned potential PET-OMat, first guess at the structure, which DFT may not use (12 atoms): 8 s on 4 vCPUs (Intel Xeon).", "The learned potential PET-OMat, screening and relaxations of candidate slabs, 3 runs (at most 128 atoms): from 46 s (1 face) to 3.9 min (14 faces) on 16 vCPUs (AMD EPYC), summing to 7.2 min.", "Our DFT code, r²SCAN relaxation in a fixed cell, 7 runs (cell with vacuum): from 21 s (24 atoms, 12 k-points, 5 steps) to 21 min (120 atoms, 10 k-points, 12 steps) on 16 vCPUs (AMD EPYC), summing to 33 min.", "Our DFT code, r²SCAN single point, 13 runs: from 14 s (24 atoms, 21 k-points, cell with vacuum) to 20 min (120 atoms, 21 k-points, cell with vacuum) on 16 vCPUs (AMD EPYC), summing to 55 min.", "Our DFT code, r²SCAN single point, 6 runs: from 17 s (12 atoms, 126 k-points) to 68 s (24 atoms, 28 k-points, cell with vacuum) on 4 vCPUs (AMD EPYC), summing to 2.9 min.", "Our DFT code, r²SCAN single point with band energies, 2 runs (36 atoms, cell with vacuum): 47 s (21 k-points, bands at 21 k-points) and 70 s (28 k-points, bands at 26 k-points) on 16 vCPUs (AMD EPYC).", "Our DFT code, r²SCAN single point with band energies (12 atoms, 72 k-points, bands at 1 k-point): 12 s on 4 vCPUs (AMD EPYC).", "Our DFT code, HSE06 single point with band energies (12 atoms, 72 k-points, bands at 4 k-points): 6.0 min on 16 vCPUs (AMD EPYC).", "Our DFT code, HSE06 single point, 2 runs (24 atoms, cell with vacuum): 9.4 min (12 k-points) and 11 min (8 k-points) on 16 vCPUs (AMD EPYC).", "Our DFT code, HSE06 single point (72 atoms, 6 k-points, cell with vacuum): 2.9 h on 32 vCPUs (Intel Xeon).", "Together these used 125 vCPU-hours.", "These runs were for 5 cuts of its faces together."]}}